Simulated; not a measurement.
{"property": "core-level binding energies and their shifts (XPS)", "surface": "bare RuAl(110)", "species": "EtSH (ethanethiol), after a reaction on the surface. It is split into C2H5S (bonded to the surface's Ru) and H (bonded to the surface's Ru). Within the adsorbate 1 S–H bond opened.", "structure_from": "r²SCAN+rVV10 in our DFT code relaxed it, after a search with a learned potential. That search was for the whole adsorbate and met this product on the way, so other products may lie lower, and the barrier to it wasn't calculated. In that functional it lies at -3.15 eV from the clean slab and the free adsorbate.", "series": ["Core levels of the products of the adsorption of H2S and the thiols, RSH, on bare RuAl(110), changing the group R", "Core levels of the products of the adsorption of ethyl compounds, EtX, on bare RuAl(110), changing the head group X", "Core levels of the products of the adsorption of EtSH on bare silicides and aluminides, changing the compound"], "slab": "The slab was cut from the bulk crystal, with 4 atomic layers. The lowest 2 are held at the bulk's places. Here its cell has 32 Ru, 32 Al, 2 C, S and 6 H in all, on 1.00 nm², which makes 1.00 of the added species per nm².", "definition": "A binding energy is the energy that takes one electron out of that atom's core shell, with the other electrons relaxed and the nuclei held, as in the main line of an X-ray photoelectron spectrum (XPS). It counts from the Fermi level. For a shift from a gas, the clean face's work function is added. A shift is this line less the other, so that a positive one is a higher binding energy. Its initial-state part is the change in the depth of the shell's Kohn–Sham level without a hole, and its final-state part is the rest, which is negative where the hole is better screened. Satellites, multiplets and vibrations are left out.", "method": "Plane-wave PAW DFT in VASP 6.6.1, in r²SCAN, RPBE and PBEsol, all on that one structure, with a cutoff of 450 eV, real-space projectors, Gaussian smearing of 0.15 eV, a Γ-centred 3×3 mesh, and the Coulomb kernel cut off across the vacuum. The PAW files are Ru, Al_GW, C, S_GW and H. Each energy is the difference of two self-consistent total energies, with and without the hole (ΔSCF). The hole is spherical and has no spin, and the rest of the core is frozen. The runs have no spin. The electron goes to the Fermi level. Our own classical correction, for a charge and its mirror image with the calculated dipole, takes out the repulsion of the hole's periodic images. Charges are Bader's, from critic2, and count the hole's own. They're only a rough guide to a shift, since a hole makes its atom's basin swell, and the border between two atoms of one element moves easily. So a species' gain of Bader electrons overstates what the hole draws from the slab, most of all where its atom is bonded to the surface. A bond here is a distance within about 0.4 Å of the sum of two covalent radii.", "scale": "The calculation gives only differences, so each functional is made to match one measured line of each element, which no shift depends on: S 2p3/2 at 170.2 eV in H2S gas (as given by Jolly, 1980); C 1s at 290.84 eV in CH4 gas (as given by Wang and Chong, 2025); Ru 3d5/2 at 280 eV from the Fermi level in ruthenium (as given by the X-Ray Data Booklet); Al 2p3/2 at 72.7 eV from the Fermi level in aluminium (as given by Preobrajenski et al., 2021).", "known_errors": "Our lab check was on faces of metals, clean and with atoms or small molecules. r²SCAN missed 19 measured shifts of the substrate's own top atoms by 0.07 eV on average, or 20% of their mean size (RPBE by 0.06 eV and PBEsol by 0.06 eV), and by 0.1 at most, and had the right sign in 15 of the 15 of 0.2 eV or more. It missed 34 binding energies by 0.20 eV on average, or 0.05% (RPBE by 0.26 eV and PBEsol by 0.27 eV), and by 0.7 at most. In a change of those from one species or surface to another it missed by 0.29 eV, or 23% of the changes' mean size. That met our own marks. It had no case like this one, with such a species on this sort of substrate, so these values' errors may be larger. The scale of Ru and Al is set in a metallic crystal, and carries over to other materials less well. On such scales r²SCAN's binding energies of gases were off from measurements by -0.1 to +0.1 eV for Sn, -1.2 to -0.3 eV for Ti, -1.1 to -0.3 eV for Cr, +0.3 to +0.4 eV for Fe and +0.2 to +0.9 eV for Co (at most 0.3%), and no other element was tested. A distance between such a line and another element's has that error too, and shifts between like compounds should be surer. On the molecules by which we chose the PAW files, r²SCAN's shifts differed on average from those of all-electron PySCF, whose whole core relaxes, by 0.29 eV for S (6%; 6 molecules; 0.05 eV in the final-state part alone), 0.05 eV for C (1%; 10 molecules; 0.03 eV in the final-state part alone), 0.34 eV for Ru (5%; 3 molecules; 0.07 eV in the final-state part alone) and 0.15 eV for Al (6%; 6 molecules; 0.09 eV in the final-state part alone). In tests on Al, Cu or Ru, a line moved by 0.02 eV on average and 0.07 at most with the holes twice as far apart, at the same coverage (6 holes, in PBEsol); by 0.01 eV on average and 0.02 at most with a finer k-mesh (6 holes, in PBEsol); by 0.04 eV on average and 0.14 at most with a cutoff of 600 eV and exact projectors (6 holes, in r²SCAN). At the top of a tall species the holes' distance moved one by 0.11 eV. No thicker slab of a metal was tested. No shift of a surface species from a free molecule was checked against measurements, and such a one also has the error of the face's vacuum level. The lines are for this coverage, and include the field of the species in the other cells. In three PBEsol tests outside metals, a quarter of the coverage moved a line by 0.14 to 0.37 eV, or 14 to 27% of the species' change to the vacuum level. A line also depends on its structure: bonds 0.02 Å shorter moved one molecule's Hf 4f by 0.22 eV.", "substrate": {"about": "Its own lines are of a hole in a supercell of 128 atoms of the bulk crystal, at the slab's calculated lattice. The scales' crystals have lattices of their own, so even a pure metal's line can differ a little from the one that sets its scale.", "binding_energy_eV": {"Ru 3d5/2": {"r²SCAN": 278.67, "RPBE": 278.71, "PBEsol": 278.68}, "Al 2p3/2": {"r²SCAN": 71.62, "RPBE": 71.71, "PBEsol": 71.67}}, "clean_face's_work_function_eV": {"r²SCAN": 4.75, "RPBE": 4.58, "PBEsol": 4.8}, "work_function_with_the_species_in_r²SCAN_eV": 4.27}, "lines": [{"line": "S 2p3/2", "atom": "S1", "which_is": "S in C2H5S, bonded to C, and to 2 Ru of the surface", "atoms_like_it_with_itself": 1, "bond_lengths_ang": {"C": [1.85], "surface Ru": [2.29, 2.31]}, "height_over_the_clean_face's_outermost_heavy_atom_ang": 1.9, "binding_energy_eV": {"r²SCAN": 162.23, "RPBE": 162.29, "PBEsol": 162.36}, "shifts": [{"from": "free EtSH's S bonded to H and C", "eV": {"r²SCAN": -2.19, "RPBE": -2.29, "PBEsol": -2.06}, "initial-state_part_in_r²SCAN_eV": 1.55, "final-state_part_in_r²SCAN_eV": -3.74}], "in_r²SCAN": {"bader_charge_without_and_with_the_hole_e": [-0.33, -0.35], "species'_gain_of_bader_electrons_with_the_hole": 0.81, "correction_for_the_hole's_images_already_included_eV": -0.01}}, {"line": "C 1s", "atom": "C2", "which_is": "C in C2H5S, bonded to 2 H, C and S", "atoms_like_it_with_itself": 1, "bond_lengths_ang": {"H": [1.09, 1.1], "C": [1.51], "S": [1.85]}, "height_over_the_clean_face's_outermost_heavy_atom_ang": 3.1, "binding_energy_eV": {"r²SCAN": 284.5, "RPBE": 284.51, "PBEsol": 284.55}, "shifts": [{"from": "free EtSH's C bonded to 2 H, C and S", "eV": {"r²SCAN": -2.29, "RPBE": -2.37, "PBEsol": -2.24}, "initial-state_part_in_r²SCAN_eV": 0.58, "final-state_part_in_r²SCAN_eV": -2.87}], "in_r²SCAN": {"bader_charge_without_and_with_the_hole_e": [-0.13, -1.08], "species'_gain_of_bader_electrons_with_the_hole": 0.63, "correction_for_the_hole's_images_already_included_eV": -0.05}}, {"line": "C 1s", "atom": "C3", "which_is": "C in C2H5S, bonded to 3 H and C", "atoms_like_it_with_itself": 1, "bond_lengths_ang": {"H": [1.09, 1.09, 1.09], "C": [1.51]}, "height_over_the_clean_face's_outermost_heavy_atom_ang": 3.8, "binding_energy_eV": {"r²SCAN": 284.78, "RPBE": 284.82, "PBEsol": 284.76}, "shifts": [{"from": "free EtSH's C bonded to 3 H and C", "eV": {"r²SCAN": -1.38, "RPBE": -1.46, "PBEsol": -1.36}, "initial-state_part_in_r²SCAN_eV": 0.55, "final-state_part_in_r²SCAN_eV": -1.93}], "in_r²SCAN": {"bader_charge_without_and_with_the_hole_e": [0.04, -1.11], "species'_gain_of_bader_electrons_with_the_hole": 0.47, "correction_for_the_hole's_images_already_included_eV": -0.18}}, {"line": "Ru 3d5/2", "atom": "Ru4", "which_is": "surface Ru bonded to H, 6 Al and 4 Ru, and to S of the species", "atoms_like_it_with_itself": 1, "bond_lengths_ang": {"H": [1.78], "Al": [2.61, 2.61, 2.62, 2.62, 2.68, 2.73], "Ru": [2.96, 2.96, 3.09, 3.11], "species S": [2.31]}, "height_over_the_clean_face's_outermost_heavy_atom_ang": 0.2, "binding_energy_eV": {"r²SCAN": 279.12, "RPBE": 279.13, "PBEsol": 279.09}, "shifts": [{"from": "the substrate's own line", "eV": {"r²SCAN": 0.45, "RPBE": 0.42, "PBEsol": 0.4}, "initial-state_part_in_r²SCAN_eV": 0.49, "final-state_part_in_r²SCAN_eV": -0.04}], "in_r²SCAN": {"bader_charge_without_and_with_the_hole_e": [-1.27, -1.21], "correction_for_the_hole's_images_already_included_eV": 0.0}}, {"line": "Ru 3d5/2", "atom": "Ru5", "which_is": "surface Ru bonded to H, 6 Al and 4 Ru", "atoms_like_it_with_itself": 1, "bond_lengths_ang": {"H": [1.84], "Al": [2.57, 2.57, 2.58, 2.58, 2.6, 2.62], "Ru": [2.96, 3.01, 3.02, 3.04]}, "height_over_the_clean_face's_outermost_heavy_atom_ang": 0.1, "binding_energy_eV": {"r²SCAN": 278.62, "RPBE": 278.65, "PBEsol": 278.63}, "shifts": [{"from": "the substrate's own line", "eV": {"r²SCAN": -0.05, "RPBE": -0.06, "PBEsol": -0.06}, "initial-state_part_in_r²SCAN_eV": 0.04, "final-state_part_in_r²SCAN_eV": -0.09}], "in_r²SCAN": {"bader_charge_without_and_with_the_hole_e": [-1.67, -1.52], "correction_for_the_hole's_images_already_included_eV": 0.0}}, {"line": "Ru 3d5/2", "atom": "Ru6", "which_is": "surface Ru bonded to 6 Al and 4 Ru, and to S of the species", "atoms_like_it_with_itself": 1, "bond_lengths_ang": {"Al": [2.57, 2.6, 2.6, 2.63, 2.63, 2.71], "Ru": [2.96, 2.96, 3.05, 3.09], "species S": [2.29]}, "height_over_the_clean_face's_outermost_heavy_atom_ang": 0.1, "binding_energy_eV": {"r²SCAN": 279.0, "RPBE": 279.01, "PBEsol": 278.99}, "shifts": [{"from": "the substrate's own line", "eV": {"r²SCAN": 0.34, "RPBE": 0.3, "PBEsol": 0.3}, "initial-state_part_in_r²SCAN_eV": 0.39, "final-state_part_in_r²SCAN_eV": -0.05}], "in_r²SCAN": {"bader_charge_without_and_with_the_hole_e": [-1.48, -1.38], "correction_for_the_hole's_images_already_included_eV": 0.0}}], "agreement_of_the_functionals": {"shifts_whose_sign_they_agree_on": 5, "shifts_whose_sign_they_disagree_on": 0, "other_shifts_within_0.1_eV_of_zero_in_one_or_more": 1, "their_mean_span": "0.09 eV, or 8% of the shifts' mean size"}, "clean_face's_top_atoms'_binding_energies_in_r²SCAN_eV": ["Ru bonded to 6 Al and 4 Ru, 0.0 Å deep: 278.53", "Ru bonded to 8 Al and 6 Ru, 2.1 Å deep: 278.81"], "structure": {"about": "In Å, with z along the outward normal. The atoms with lines are numbered, and the rest of the species and the slab's nearest atoms follow.", "cell_ang": [[11.907, 0.0, 0.0], [-5.954, 8.42, 0.0], [0.0, 0.0, 21.0]], "atoms": ["S1 0.00 0.00 0.00", "C2 0.05 1.45 1.14", "C3 -1.25 1.59 1.90", "Ru4 1.52 -0.04 -1.74", "Ru5 4.48 -0.06 -1.87", "Ru6 -1.44 -0.02 -1.79", "H -1.18 2.43 2.60", "H -2.08 1.78 1.22", "H -1.47 0.69 2.47", "H 0.28 2.35 0.55", "H 0.90 1.26 1.80", "H 3.00 0.37 -0.86", "Al -2.93 2.06 -1.91", "Al 0.04 2.10 -2.00", "Al 5.99 -2.13 -1.93", "Al 6.00 2.02 -1.92", "Al 3.03 -0.06 -4.02", "Al 3.00 -2.17 -1.94", "Al 3.01 2.09 -1.94", "Al -2.92 -2.15 -1.93", "Al 5.98 -0.05 -4.02", "Al 0.03 -2.19 -1.99", "Al 0.03 -0.05 -3.97", "Al -2.94 -0.05 -4.04", "Ru -4.39 -0.06 -1.94", "Ru 4.51 2.05 -4.02", "Ru 4.51 -2.17 -4.03", "Ru -1.46 2.05 -4.03", "Ru -1.46 -2.15 -4.03", "Ru 1.53 2.04 -4.02", "Ru 1.53 -2.15 -4.03", "Ru 1.52 4.18 -1.93", "Ru -1.45 4.17 -1.94"]}, "run_times": ["the ground state of a slab in VASP, in PBEsol and then RPBE and then r²SCAN (73 atoms): 1,198 s on 16 vCPUs (AMD EPYC).", "a core hole of a slab in VASP, in PBEsol and then RPBE and then r²SCAN, 6 runs (73 atoms): 816 to 2,064 s each on 16 vCPUs (AMD EPYC)."]}